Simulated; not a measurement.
{"formula": "Tl2VBr2Cl4", "space_group": "C2/m", "property": "refractive index and optical absorption", "method": {"name": "r²SCAN+U+rVV10 by independent particles, moved to HSE06's gap, without excitons, local fields, phonons or spin–orbit coupling", "program": "dft", "known_error": "We have no test on magnets, and in our tests on 54 other crystals with direct gaps over 1.2 eV, it missed the refractive index measured below the gap by 3% on average."}, "notes": ["In a magnet one shift for all transitions is crude, and those within an ion's own shell, which colour many such crystals, are missing. If p, d or f levels of Tl form a band edge, spin–orbit coupling mixes them, which can brighten a weak or forbidden transition, though not one that parity forbids, and can shrink the spread between polarisations.", "HSE06 can hold up moments and open a false gap in a compound that is really a metal, as many with one d electron or a mixed valence are.", "The onsets share the error of HSE06's gap. In our tests on 44 magnetic insulators of 3d metals, HSE06 missed the measured gap, mostly an edge of absorption, by 0.7 eV on average, and was usually too wide.", "The remaining notes are on the crystal's structure and ground state.", "In our tests on five chlorides and bromides, the gap in r²SCAN with a U was up to 1.5 eV too narrow.", "r²SCAN+U+rVV10 can choose the wrong magnetic order, or give one to a crystal that really has none.", "A U can give moments to a compound with one d electron that really has none, as it does the metal SrVO₃, and VO₂, whose ions really pair.", "With a U, an order of the d orbitals can distort a crystal far more than it really does."], "values": {"refractive_index_at_long_wavelengths": 2.29, "electronic_permittivity": 5.26, "refractive_index_at_589_nm": 2.74, "refractive_index_at_589_nm_by_polarisation": {"at 58° from a": 2.55, "along b": 2.77, "at 14° from c": 2.89}, "birefringence_at_long_wavelengths": 0.067, "birefringence_at_589_nm": 0.344, "abbe_number": null, "onset_of_direct_absorption_at_1_per_μm_eV": 1.78, "onset_above_band_gap_eV": 0.29, "onset_of_direct_absorption_at_10_per_μm_eV": 2.14, "direct_absorption_at_589_nm_per_μm": 7.9, "efficiency_of_an_ideal_solar_cell_0.5_μm_thick_by_direct_absorption_percent": 21.9}, "structure": {"cell": {"a": 9.549, "b": 10.354, "c": 6.787, "beta": 134.57}, "sites": [["Tl", "4g", 0, 0.2477, 0], ["V", "2c", 0, 0, 0.5], ["Br", "4h", 0, 0.243, 0.5], ["Cl", "4i", 0.2025, 0, 0.4296], ["Cl", "4i", 0.2682, 0, 0.9713]], "relaxed_in": "r²SCAN+U+rVV10 (U = 1 eV on V)", "starting_structure": "a calculated one, made by putting other elements into a structure from the Materials Project or the Crystallography Open Database and relaxing it with the learned potential PET-OMat"}, "ground_state": {"method": "r²SCAN+U+rVV10", "program": "dft", "energy_above_hull_meV_per_atom": 25, "magnetic_order": "antiferromagnetic"}, "notes_on_the_results": {"notes": ["Every transition is moved up by 0.81 eV, which makes the least direct gap 1.73 eV, as in HSE06. The band gap in HSE06 is 1.49 eV, and without phonons nothing is absorbed between the two.", "The transition across r²SCAN+U+rVV10's least direct gap is weak: its Kane energy 2|p|²/m is 0.02 eV, as a mean over polarisations. The first transition at that point whose mean Kane energy is 1 eV or more lies 2.74 eV higher.", "Some polarisation reaches 1 per μm at 1.73 eV, and at 1.90 eV all of them do, a spread of 0.17 eV. The first polarisation lies perpendicular to the ab plane and the last at 5° from a, 84° apart.", "Up to 9 eV, the mean ε₂, smoothed by 0.1 eV, has peaks of 2.2 at 2.2 eV, 2.9 at 2.8 eV, 3.8 at 4.8 eV and 6.3 at 6.8 eV.", "Light of 589 nm lies above the direct gap, so the index there is the real part of a complex one, which we haven't tested and which can change fast with the wavelength. The mean index doesn't rise from 656 nm to 486, where it is 2.63 and 2.52, so it has no Abbe number.", "Sunlight (AM1.5G) offers 29.4 mA/cm² above the band gap of 1.49 eV, of which a film 500 nm thick on a mirror, with no reflection at its front, absorbs 20.2 by direct transitions. With only the radiative loss of a perfect absorber with that gap, a film's efficiency would be 21.9%.", "The remaining notes are on the crystal's structure and ground state.", "The crystal's relaxation began in space group Fmmm with 9 atoms in the primitive cell, and didn't keep that symmetry."]}, "run_times": {"this_property": ["HSE06 single point with band energies (18 atoms, 18 k-points, bands at 7 k-points, spin-polarised): 1.7 min on 16 vCPUs (Intel Xeon).", "r²SCAN+U+rVV10 single point with independent-particle optics (18 atoms, 90 k-points, 177 bands, k·p interpolation between the k-points, spin-polarised): 91 s on 16 vCPUs (Intel Xeon).", "r²SCAN+U+rVV10 single point with independent-particle optics (18 atoms, 90 k-points, 1 k-point for the optics, 38 empty bands, spin-polarised): 78 s on 16 vCPUs (Intel Xeon).", "Together these used 72 vCPU-minutes."]}}